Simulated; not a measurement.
{"formula": "SrPtAs", "space_group": "I4_1md", "property": "Bader charges", "method": {"name": "r²SCAN, with Bader's analysis of the density", "program": "our DFT code", "known_error": "In our tests on over 100 crystals, our DFT code's and VASP's mean charges of an element differed by 0.01 e in the median, and by about 0.3 e at most, in perchlorates, where our DFT code's match a calculation with all the electrons."}, "notes": ["A Bader charge is not an oxidation state: in a salt it's usually smaller, and in an alloy it also counts how the atoms share the space.", "Our own script averages the atoms' charges, and gives any maximum of the density on a bond between two like atoms of a non-metal or metalloid to those atoms.", "Electrons between the atoms, as in an electride, count as an atom's unless the density has a maximum there.", "The values leave out spin–orbit coupling."], "values": {"mean_charges_e": {"Sr": 1.45, "Pt": -0.93, "As": -0.52}, "mean_basin_volumes_Å3": {"Sr": 18.1, "Pt": 27.3, "As": 24.1}}, "structure": {"cell": {"a": 4.316, "c": 14.939}, "sites": [["Sr", "4a", 0, 0, 0], ["Pt", "4a", 0, 0, 0.4157], ["As", "4a", 0, 0, 0.5818]], "relaxed_in": "r²SCAN", "starting_structure": "a calculated one from the Alexandria database"}, "ground_state": {"method": "r²SCAN", "program": "our DFT code", "energy_above_hull_meV_per_atom": 0, "magnetic_order": "none"}, "run_times": {"this_property": ["Our DFT code, r²SCAN single point with Bader charges (6 atoms, 800 k-points): 21 s on 4 vCPUs (AMD EPYC)."]}}